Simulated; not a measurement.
{"formula": "AgTa2O6", "space_group": "P4/mmm", "property": "band gap", "method": {"name": "HSE06, without phonons or spin–orbit coupling", "program": "dft", "known_error": "In our tests HSE06 and r²SCAN disagreed on which magnets are half-metals, as on Co₂MnSi and Co₂FeSi, and we have no test of one spin's gap against measurement."}, "notes": ["HSE06 exaggerates a metal's splitting of the spins, and can make a half-metal of one that really has no such gap, or no moments.", "The calculation keeps the crystal's symmetry, so it could miss a gap that needs orbitals or charges to order, or atoms to pair.", "The remaining notes are on the crystal's structure and ground state.", "Without a U, r²SCAN can turn an insulating oxide or halide with moments into a metal.", "r²SCAN can give a metal moments that are too large, or that the real one lacks, and can choose the wrong order."], "values": {"band_gap_eV": 0.0, "gap_of_one_spin_eV": 3.83}, "structure": {"cell": {"a": 3.906, "c": 7.978}, "sites": [["Ag", "1a", 0, 0, 0], ["Ta", "2h", 0.5, 0.5, 0.2605], ["O", "1c", 0.5, 0.5, 0], ["O", "1d", 0.5, 0.5, 0.5], ["O", "4i", 0, 0.5, 0.2366]], "relaxed_in": "r²SCAN", "starting_structure": "a calculated one from the Open Quantum Materials Database"}, "ground_state": {"method": "r²SCAN", "program": "dft", "energy_above_hull_meV_per_atom": 124, "band_gap_eV": 0.0, "band_gap_with_spin_orbit_eV": 0.0, "magnetic_order": "ferromagnetic"}, "notes_on_the_results": {"notes": ["It is a half-metal in HSE06: the majority spin has a gap of 3.83 eV, with the Fermi level about 0.2 eV above the gap's lower edge.", "In r²SCAN it is a half-metal too."]}, "run_times": {"this_property": ["HSE06 single point with band energies (9 atoms, 128 k-points, bands at 7 k-points, spin-polarised): 67 s on 16 vCPUs (Intel Xeon).", "PBEsol+U single point (9 atoms, 18 k-points, spin-polarised): 7 s on 4 vCPUs (Intel Xeon).", "HSE06 single point (9 atoms, 128 k-points, spin-polarised): 61 s on 16 vCPUs (Intel Xeon).", "Together these used 35 vCPU-minutes."]}}